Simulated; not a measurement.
{"formula": "Ta2WFe", "space_group": "P4/mmm", "property": "orbital make-up of the electronic states", "method": {"name": "r²SCAN, with Löwdin's projections of the states", "program": "our DFT code", "known_error": "In our tests on 61 crystals, our DFT code and VASP agreed within 0.05 eV on a centre and 1 point on a share nine times in ten, but another choice of orbitals often changes a share by 10 to 60% of itself, and typically moves a centre by 0.1 eV, or by 0.3 for an early metal's d and 0.7 for a metal's p."}, "notes": ["Our DFT code projects the states on free atoms' orbitals, made orthogonal by Löwdin's method, and our own script averages over energy, so counts and shares are approximate.", "A shell's centre is the mean energy of the middle 80% of its filled states, over all its element's atoms, and its marks are the means around their 10% and 90% points. Its count includes its share of the bonds, so a formally empty shell has one too.", "Energies are from the Fermi level, and states are counted down to −12 eV, or −17 for Ta 5d and W 5d. A shell may have gaps between its marks, so its centre is a mean and needn't be a level. Weight in a distant band can pull a mark far out, and the centre too.", "Densities of states are of both spins, and are converged to about 5%, except beside narrow peaks and in dips. Those at the Fermi level are averaged over about 0.1 eV, so beside a steep edge they take in its tail.", "The rest of the states lies in shells that aren't named, such as most elements' outer s, or in no orbital, as between the atoms. Most metals' empty p shells aren't projected on, so their neighbours' counts and shares take in part of that weight.", "These states are calculated without spin–orbit coupling, which would split Ta 5d and W 5d.", "The remaining notes are on the crystal's structure and ground state.", "r²SCAN puts the magnetic metals Cr, Fe and Co too low in energy beside many of their compounds, so one that has been made can seem unstable, most of all where that element is among its competing phases.", "r²SCAN can give a metal moments that are too large, or that the real one lacks, and can choose the wrong order."], "structure": {"cell": {"a": 3.178, "c": 6.228}, "sites": [["Ta", "2g", 0, 0, 0.2577], ["W", "1c", 0.5, 0.5, 0], ["Fe", "1d", 0.5, 0.5, 0.5]], "relaxed_in": "r²SCAN", "starting_structure": "a calculated one from the Alexandria database"}, "values": {"filled_shells": {"Ta 5d": {"electrons_per_atom": 4.0, "centre_eV": -2.51, "lower_mark_eV": -4.6, "upper_mark_eV": -0.7}, "W 5d": {"electrons_per_atom": 5.1, "centre_eV": -2.34, "lower_mark_eV": -4.5, "upper_mark_eV": -0.6}, "Fe 3d": {"electrons_per_atom": 6.8, "centre_eV": -2.14, "lower_mark_eV": -3.8, "upper_mark_eV": -0.7}}, "states_at_the_fermi_level_per_eV_per_atom": 0.63, "mean_states_per_eV_per_atom_in_ranges_from_the_fermi_level": {"−1.5 to 0 eV": 1.09, "−0.3 to 0 eV": 0.66, "0 to 0.3 eV": 0.66, "0 to 1.5 eV": 0.55}, "shares_at_the_fermi_level_percent": {"Ta 5d": 39, "Fe 3d": 22, "W 5d": 22, "the rest": 17}, "states_at_the_fermi_level_per_eV_per_atom_of_its_element": {"Ta 5d": 0.48, "W 5d": 0.55, "Fe 3d": 0.56}}, "ground_state": {"method": "r²SCAN", "program": "our DFT code", "energy_above_hull_meV_per_atom": 54, "magnetic_order": "ferromagnetic"}, "notes_on_the_results": {"notes": ["Within 1.5 eV of the Fermi level the density of states, per eV and atom and averaged over about 0.1 eV, is highest (1.49) at the lower end of that range. Within 1.5 eV of the Fermi level it is lowest (0.30) at +0.95 eV."]}, "run_times": {"this_property": ["Our DFT code, r²SCAN single point with density of states (4 atoms, 726 k-points, 4,851-point k-mesh for the density of states, spin-polarised): 55 s on 4 vCPUs (AMD EPYC)."]}}